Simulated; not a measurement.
{"material": "monolayer PbI₂ on Ti(11-20)", "family": "contacts to monolayer semiconductors", "design": {"channel": "PbI2", "contact": "Ti", "face": "(11-20)"}, "system": "monolayer PbI₂ on Ti(11-20)", "channel": "PbI₂", "contact": "Ti", "contact_structure": "hcp", "contact_face": "(11-20)", "method": "One unstrained sheet on a slab of the contact, relaxed in r²SCAN+rVV10 by our DFT code, with 0.1 eV of Gaussian smearing, from a structure that the learned potential PET-MAD had chosen and relaxed. The Fermi level and the electrostatic potential are from r²SCAN+rVV10 single points in our DFT code. The work of separation is from r²SCAN+rVV10 single points on the whole and its two parts, in our DFT code. The free sheet's HSE06 band edges, from our DFT code, with spin–orbit shifts from HSE06 runs with and without the coupling in our DFT code, are placed by the electrostatic potential at the sheet's innermost atoms. The values are the cells' weighted mean. The check against measurements used spin–orbit shifts from r²SCAN+rVV10 in VASP, and wasn't repeated with the shifts that are used here.", "check_against_measurements": {"summary": "Against published spectra of 18 monolayers on clean conductors (such as those of Bruix et al.), hole barriers were 0.20 eV off (root mean square, and 0.64 at worst), and the change from one channel to another 0.13 eV off, while three monolayer transistors' electron barriers (Xing et al. and Liu et al.) were 0.16 to 0.63 eV under the calculated ones. The change from one contact to another is much less sure: in those spectra it was 0.23 eV off, no better than predicting no change (0.20), and in devices, mostly of thicker flakes that were calculated as one sheet, it was 0.34 eV off against 0.42, a gain that rests on one laboratory's series, with only 5 of 14 large calculated changes measured at half their size or more. One more measured contact gave no result, as its relaxation didn't settle. A later comparison, with one spectrum each of MoSSe, WSSe, PtTe₂, phosphorene, arsenene and PbI₂ (such as that of Sakano et al.), was worse: their hole barriers were 0.38 eV off (0.73 for phosphorene), and a change of channel 0.41 eV, against 0.73 for predicting none. Beyond those, only the dichalcogenides of Mo and W, PtSe₂, InSe and GaSe were compared. The other properties, the metallic compounds and most of the other contacts weren't.", "properties": {"electron barrier": {"bar": "missed, with an error of 0.23 eV in a change of contact in spectra, against 0.20 for predicting no change, though it met the bar in devices and, over all the spectra, for a change of channel", "least_change_taken_as_resolved": "0.45 eV"}, "hole barrier": {"bar": "missed, with an error of 0.23 eV in a change of contact in spectra, against 0.20 for predicting no change, though it met the bar in devices and, over all the spectra, for a change of channel", "least_change_taken_as_resolved": "0.45 eV"}}, "failed": {"a barrier's change between two contacts, against spectra": "an error in a change of 0.23 eV, against a bar of 0.40 and 0.20 for predicting no change, though it beat that against devices"}}, "limits": "This is an ideal, clean and static contact to an undoped sheet, unlike a metal that is evaporated straight onto one. The free sheet's edges are moved rigidly, which leaves out the contact's screening of the gap and the mixing of their states. Barriers read from transistors can be far lower. Only pure Fe, Co and Ni have spin, and no charge density wave is looked for, though a contact's free top layer can relax into one. The sheet can shift one thin slab's work function by up to about 0.3 eV.", "caution": "Some of these results are doubtful; see the notes after them.", "definitions": "The electron barrier is the sheet's conduction edge less the Fermi level, and the hole barrier the Fermi level less its valence edge. The spacing is between the two facing planes of atoms. The work of separation parts the two without letting either relax.", "free_sheet": {"structure": "1T", "lattice_A": [4.556, 4.556], "ionisation_energy_eV": 6.732, "electron_affinity_eV": 4.278}, "values": {"electron_barrier_eV": 1.23, "hole_barrier_eV": 1.224, "work_function_of_slab_underside_eV": 3.35, "vacuum_level_change_on_adding_sheet_eV": 1.689, "rigid_work_of_separation_J_per_m2": 2.688, "spacing_between_outer_planes_A": 2.055}, "cells": [{"contact_thickness": "6 planes", "contact_strains": [0.0373, -0.0151], "area_A2": 71.9, "weight": 0.5, "values": {"electron_barrier_eV": 1.179, "hole_barrier_eV": 1.275, "work_function_of_slab_underside_eV": 3.357, "vacuum_level_change_on_adding_sheet_eV": 1.708, "rigid_work_of_separation_J_per_m2": 2.628, "spacing_between_outer_planes_A": 2.06}, "largest_force_eV_per_A": 0.031, "structure_from_learned_potential": {"cell_A": [[4.556, 0.0, 0.0], [0.0, 15.782, 0.0], [0.0, 0.0, 28.798]], "symbols": ["I", "Pb", "I", "I", "Pb", "I", "I", "Pb", "I", "I", "Pb", "I", "Ti", "Ti", "Ti", "Ti", "Ti", "Ti", "Ti", "Ti", "Ti", "Ti", "Ti", "Ti", "Ti", "Ti", "Ti", "Ti", "Ti", "Ti", "Ti", "Ti", "Ti", "Ti", "Ti", "Ti", "Ti", "Ti", "Ti", "Ti", "Ti", "Ti", "Ti", "Ti", "Ti", "Ti", "Ti", "Ti"], "positions_A": [[5.014, 15.26, 21.798], [3.874, 16.399, 19.22], [6.758, 16.59, 15.749], [6.104, 19.23, 20.015], [6.153, 21.807, 18.542], [8.424, 20.014, 16.585], [3.846, 23.276, 20.027], [3.746, 27.494, 19.313], [6.052, 25.42, 16.664], [6.026, 26.741, 21.337], [6.078, 29.986, 19.134], [9.03, 28.993, 15.741], [0.124, 10.574, 14.177], [-0.005, 5.368, 14.127], [-0.049, 0.025, 14.078], [2.272, 8.652, 14.167], [2.381, 3.429, 14.152], [2.222, 14.02, 14.07], [-0.008, 13.086, 12.702], [0.02, 7.886, 12.687], [0.01, 2.666, 12.628], [2.292, 11.34, 12.644], [2.298, 6.159, 12.683], [2.271, 0.93, 12.7], [0.0, 0.0, 11.274], [0.0, 10.521, 11.274], [0.0, 5.26, 11.274], [2.278, 14.028, 11.274], [2.278, 8.768, 11.274], [2.278, 3.507, 11.274], [0.0, 2.63, 9.778], [0.0, 13.151, 9.778], [0.0, 7.891, 9.778], [2.278, 0.877, 9.778], [2.278, 11.398, 9.778], [2.278, 6.137, 9.778], [0.0, 5.26, 8.34], [0.0, 0.0, 8.34], [0.0, 10.521, 8.34], [2.278, 3.507, 8.34], [2.278, 14.028, 8.34], [2.278, 8.768, 8.34], [0.0, 7.891, 7.0], [0.0, 2.63, 7.0], [0.0, 13.151, 7.0], [2.278, 6.137, 7.0], [2.278, 0.877, 7.0], [2.278, 11.398, 7.0]]}, "structure_after_dft": {"cell_A": [[4.556, 0.0, 0.0], [0.0, 15.782, 0.0], [0.0, 0.0, 28.798]], "symbols": ["I", "Pb", "I", "I", "Pb", "I", "I", "Pb", "I", "I", "Pb", "I", "Ti", "Ti", "Ti", "Ti", "Ti", "Ti", "Ti", "Ti", "Ti", "Ti", "Ti", "Ti", "Ti", "Ti", "Ti", "Ti", "Ti", "Ti", "Ti", "Ti", "Ti", "Ti", "Ti", "Ti", "Ti", "Ti", "Ti", "Ti", "Ti", "Ti", "Ti", "Ti", "Ti", "Ti", "Ti", "Ti"], "positions_A": [[5.365, 15.203, 21.608], [4.116, 16.585, 19.226], [6.752, 16.613, 15.686], [6.143, 19.302, 20.05], [6.125, 21.869, 18.526], [8.387, 20.051, 16.598], [3.803, 23.245, 20.071], [3.463, 27.44, 19.076], [5.988, 25.334, 16.688], [5.877, 26.727, 21.087], [6.205, 30.096, 18.813], [9.035, 28.946, 15.705], [0.09, 10.523, 14.166], [-0.031, 5.378, 14.125], [-0.038, -0.142, 14.021], [2.249, 8.631, 14.169], [2.337, 3.494, 14.141], [2.223, 14.112, 14.037], [-0.001, 13.008, 12.729], [0.002, 7.86, 12.706], [0.007, 2.705, 12.657], [2.29, 11.307, 12.67], [2.276, 6.182, 12.7], [2.282, 1.01, 12.73], [0.0, 0.0, 11.287], [0.0, 10.521, 11.287], [0.0, 5.26, 11.287], [2.278, 14.028, 11.287], [2.278, 8.768, 11.287], [2.278, 3.507, 11.287], [0.0, 2.63, 9.823], [0.0, 13.151, 9.823], [0.0, 7.891, 9.823], [2.278, 0.877, 9.823], [2.278, 11.398, 9.823], [2.278, 6.137, 9.823], [0.0, 5.26, 8.389], [0.0, 0.0, 8.389], [0.0, 10.521, 8.389], [2.278, 3.507, 8.389], [2.278, 14.028, 8.389], [2.278, 8.768, 8.389], [0.0, 7.891, 7.048], [0.0, 2.63, 7.048], [0.0, 13.151, 7.048], [2.278, 6.137, 7.048], [2.278, 0.877, 7.048], [2.278, 11.398, 7.048]]}}, {"contact_thickness": "7 planes", "contact_strains": [0.0373, -0.0151], "area_A2": 71.9, "weight": 0.5, "values": {"electron_barrier_eV": 1.281, "hole_barrier_eV": 1.173, "work_function_of_slab_underside_eV": 3.342, "vacuum_level_change_on_adding_sheet_eV": 1.67, "rigid_work_of_separation_J_per_m2": 2.748, "spacing_between_outer_planes_A": 2.05}, "largest_force_eV_per_A": 0.034, "structure_from_learned_potential": {"cell_A": [[4.556, 0.0, 0.0], [0.0, 15.782, 0.0], [0.0, 0.0, 30.378]], "symbols": ["I", "Pb", "I", "I", "Pb", "I", "I", "Pb", "I", "I", "Pb", "I", "Ti", "Ti", "Ti", "Ti", "Ti", "Ti", "Ti", "Ti", "Ti", "Ti", "Ti", "Ti", "Ti", "Ti", "Ti", "Ti", "Ti", "Ti", "Ti", "Ti", "Ti", "Ti", "Ti", "Ti", "Ti", "Ti", "Ti", "Ti", "Ti", "Ti", "Ti", "Ti", "Ti", "Ti", "Ti", "Ti", "Ti", "Ti", "Ti", "Ti", "Ti", "Ti"], "positions_A": [[4.579, 14.79, 23.326], [3.656, 16.458, 20.789], [6.771, 16.578, 17.225], [6.086, 19.441, 21.518], [6.145, 21.963, 19.981], [8.424, 20.026, 18.041], [3.837, 23.438, 21.447], [3.727, 27.967, 21.758], [5.998, 25.398, 18.086], [6.014, 26.554, 23.378], [5.921, 30.134, 20.502], [9.045, 28.986, 17.194], [0.106, 10.578, 15.632], [-0.002, 5.352, 15.581], [-0.045, 0.026, 15.532], [2.273, 8.669, 15.62], [2.378, 3.43, 15.615], [2.234, 14.01, 15.528], [-0.008, 13.093, 14.156], [0.025, 7.886, 14.138], [0.007, 2.669, 14.088], [2.287, 11.339, 14.096], [2.302, 6.148, 14.142], [2.269, 0.923, 14.156], [0.0, 0.0, 12.725], [0.0, 10.521, 12.725], [0.0, 5.26, 12.725], [2.278, 14.028, 12.725], [2.278, 8.768, 12.725], [2.278, 3.507, 12.725], [0.0, 2.63, 11.251], [0.0, 13.151, 11.251], [0.0, 7.891, 11.251], [2.278, 0.877, 11.251], [2.278, 11.398, 11.251], [2.278, 6.137, 11.251], [0.0, 5.26, 9.772], [0.0, 0.0, 9.772], [0.0, 10.521, 9.772], [2.278, 3.507, 9.772], [2.278, 14.028, 9.772], [2.278, 8.768, 9.772], [0.0, 7.891, 8.337], [0.0, 2.63, 8.337], [0.0, 13.151, 8.337], [2.278, 6.137, 8.337], [2.278, 0.877, 8.337], [2.278, 11.398, 8.337], [0.0, 10.521, 7.0], [0.0, 5.26, 7.0], [0.0, 0.0, 7.0], [2.278, 8.768, 7.0], [2.278, 3.507, 7.0], [2.278, 14.028, 7.0]]}, "structure_after_dft": {"cell_A": [[4.556, 0.0, 0.0], [0.0, 15.782, 0.0], [0.0, 0.0, 30.378]], "symbols": ["I", "Pb", "I", "I", "Pb", "I", "I", "Pb", "I", "I", "Pb", "I", "Ti", "Ti", "Ti", "Ti", "Ti", "Ti", "Ti", "Ti", "Ti", "Ti", "Ti", "Ti", "Ti", "Ti", "Ti", "Ti", "Ti", "Ti", "Ti", "Ti", "Ti", "Ti", "Ti", "Ti", "Ti", "Ti", "Ti", "Ti", "Ti", "Ti", "Ti", "Ti", "Ti", "Ti", "Ti", "Ti", "Ti", "Ti", "Ti", "Ti", "Ti", "Ti"], "positions_A": [[4.557, 14.737, 22.979], [3.772, 16.762, 20.746], [6.764, 16.601, 17.166], [6.062, 19.538, 21.597], [6.152, 22.008, 19.962], [8.398, 20.042, 18.069], [3.848, 23.386, 21.47], [3.603, 28.185, 21.068], [6.128, 25.43, 18.122], [6.089, 26.674, 22.654], [5.982, 30.485, 20.162], [9.023, 28.953, 17.164], [0.096, 10.518, 15.656], [-0.035, 5.373, 15.592], [-0.044, -0.141, 15.488], [2.248, 8.647, 15.63], [2.347, 3.499, 15.614], [2.224, 14.112, 15.504], [0.002, 12.998, 14.2], [0.002, 7.861, 14.185], [0.007, 2.703, 14.132], [2.285, 11.301, 14.144], [2.277, 6.186, 14.175], [2.282, 1.022, 14.202], [0.0, 0.0, 12.761], [0.0, 10.521, 12.761], [0.0, 5.26, 12.761], [2.278, 14.028, 12.761], [2.278, 8.768, 12.761], [2.278, 3.507, 12.761], [0.0, 2.63, 11.296], [0.0, 13.151, 11.296], [0.0, 7.891, 11.296], [2.278, 0.877, 11.296], [2.278, 11.398, 11.296], [2.278, 6.137, 11.296], [0.0, 5.26, 9.85], [0.0, 0.0, 9.85], [0.0, 10.521, 9.85], [2.278, 3.507, 9.85], [2.278, 14.028, 9.85], [2.278, 8.768, 9.85], [0.0, 7.891, 8.409], [0.0, 2.63, 8.409], [0.0, 13.151, 8.409], [2.278, 6.137, 8.409], [2.278, 0.877, 8.409], [2.278, 11.398, 8.409], [0.0, 10.521, 7.076], [0.0, 5.26, 7.076], [0.0, 0.0, 7.076], [2.278, 8.768, 7.076], [2.278, 3.507, 7.076], [2.278, 14.028, 7.076]]}}], "notes_on_the_results": {"notes": ["in the first cell, the atoms of the sheet's lowest plane lie from 1.58 to 2.58 Å over the contact's top plane, and the barriers are means over places that differ by up to 1.34 eV", "in the second cell, the atoms of the sheet's lowest plane lie from 1.58 to 2.54 Å over the contact's top plane, and the barriers are means over places that differ by up to 1.18 eV", "a bond in the sheet has changed by over 10%, so the barriers only say where the free sheet's edges would lie"]}, "run_times": ["starting structure from the learned potential PET-MAD, 2 runs (48 to 54 atoms): 73 to 91 s each on 16 vCPUs (AMD EPYC).", "r²SCAN+rVV10 relaxation in our DFT code, 2 runs (48 to 54 atoms): 479 to 542 s each on 16 vCPUs (AMD EPYC).", "r²SCAN+rVV10 single point in our DFT code, 2 runs (48 to 54 atoms): 144 to 170 s each on 16 vCPUs (AMD EPYC).", "r²SCAN+rVV10 single points on the whole and its two parts in our DFT code, 2 runs (48 to 54 atoms): 219 to 313 s each on 16 vCPUs (AMD EPYC).", "HSE06 run on the free sheet of PbI₂ for its spin–orbit shifts, without the coupling, started from r²SCAN, in our DFT code (3 atoms): 760 s on 16 vCPUs (Intel Xeon).", "HSE06 run on the free sheet of PbI₂ for its spin–orbit shifts, with the coupling, started from r²SCAN, in our DFT code (3 atoms): 3,174 s on 16 vCPUs (Intel Xeon)."]}